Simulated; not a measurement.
{"formula": "AgNiPdF6", "space_group": "P4_2nm", "property": "band gap", "method": {"name": "HSE06, without phonons or spin–orbit coupling", "program": "dft", "known_error": "In our tests on 44 magnetic insulators of 3d metals, HSE06 missed the measured gap, mostly an edge of absorption, by 0.7 eV on average, and was usually too wide."}, "notes": ["The least direct gap is taken within one spin.", "HSE06's band edges were sought on its k-mesh, at points where the ground state's bands lie at or near their edges, and where its own levels pointed to a narrower gap. So a place that symmetry doesn't fix is usually taken from those bands, and is only rough.", "HSE06 can hold up moments and open a false gap in a compound that is really a metal, as many with one d electron or a mixed valence are.", "Coordinates of k are in the reciprocal axes of the conventional cell.", "The remaining notes are on the crystal's structure and ground state.", "r²SCAN+U can choose the wrong magnetic order, or give one to a crystal that really has none."], "caution": "The crystal's structure or ground state is in some doubt; see the notes after the results.", "values": {"band_gap_eV": 0.87, "gap_type": "indirect", "valence_top_at": "near k = (0.47, 0, 0)", "conduction_bottom_at": "A", "least_direct_gap_eV": 1.17, "least_direct_gap_at": "near k = (0.3, 0.28, 0.07)", "sizes_of_the_largest_moments_within_atomic_spheres_μB": {"Ni": 1.75, "Pd": 1.37, "Ag": 0.59}}, "structure": {"cell": {"a": 4.843, "c": 10.087}, "sites": [["Ag", "2a", 0, 0, 0], ["Ni", "2a", 0, 0, 0.335], ["Pd", "2a", 0, 0, 0.6712], ["F", "4c", 0.1863, 0.1863, 0.4976], ["F", "4c", 0.1957, 0.1957, 0.186], ["F", "4c", 0.2127, 0.2127, 0.8257]], "relaxed_in": "r²SCAN+U (U = 2.4 eV on Ni)", "starting_structure": "a calculated one from the Alexandria database"}, "ground_state": {"method": "r²SCAN+U", "program": "dft", "energy_above_hull_meV_per_atom": 72, "band_gap_eV": 0.0, "magnetic_order": "ferrimagnetic", "kind_of_order_is_decided_in_this_method": false}, "notes_on_the_results": {"notes": ["Both edges belong to the minority spin.", "The structure was relaxed as a metal's, since r²SCAN+U leaves it no gap.", "The remaining notes are on the crystal's structure and ground state.", "The magnetic order is undecided, since the lowest states are too close to rank with confidence.", "The crystal comes out as a metal with its U, which suits insulators: a U favours moments, and an order of charges or orbitals that would open a gap can be missed."]}, "run_times": {"this_property": ["HSE06 single point with band energies, 3 runs (18 atoms, 64 k-points, spin-polarised): from 1.8 min (bands at 6 k-points) to 2.0 min (bands at 14 k-points) on 16 vCPUs (AMD EPYC), summing to 5.6 min.", "PBEsol+U single point, 2 runs (18 atoms, 18 k-points, spin-polarised): 12 to 13 s each on 4 vCPUs (AMD EPYC).", "PBEsol+U search for the lowest filling of the orbitals (18 atoms, 18 k-points, spin-polarised, light settings): 16 s on 4 vCPUs (AMD EPYC).", "Together these used 92 vCPU-minutes."]}}